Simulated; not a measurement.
{"formula": "KLiHfO3", "space_group": "Cmcm", "property": "spin–orbit splittings at the band edges", "method": {"name": "r²SCAN with spin–orbit coupling", "program": "dft", "known_error": "In our tests on 11 semiconductors with no atom heavier than tellurium, r²SCAN's split-off energies were typically 5% under the measured ones (in Carrier and Wei, arXiv:cond-mat/0403409), while its gaps are usually too narrow, and its spin splittings have had only one test against measurement (Sakano et al., arXiv:1205.3005)."}, "notes": ["The bands, and so the gap, were made self-consistent with spin–orbit coupling, with no atom moved.", "The crystal has an inversion, which with time reversal keeps every level twofold, so no band's spins are split.", "Coordinates of k are in the reciprocal axes of the conventional cell.", "The remaining notes are on the crystal's structure and ground state.", "The gap in r²SCAN is typically 20 to 30% too narrow, by our tests."], "structure": {"cell": {"a": 3.241, "b": 11.891, "c": 8.331}, "sites": [["K", "4c", 0, 0.2742, 0.25], ["Li", "4c", 0, 0.5552, 0.25], ["Hf", "4a", 0, 0, 0], ["O", "4c", 0, 0.9701, 0.25], ["O", "8f", 0, 0.3905, 0.5424]], "relaxed_in": "r²SCAN", "starting_structure": "a calculated one from the Alexandria database"}, "values": {"r²SCAN_gap_without_the_coupling_eV": 4.69, "r²SCAN_gap_with_the_coupling_eV": 4.68, "valence_top_at": "near k = (0.17, 0, 0.33)", "conduction_bottom_at": "near k = (0.5, 0.17, 0)", "valence_spin_splitting_meV": 0, "valence_spin_splitting_coefficient_α_eV_Å": 0, "conduction_spin_splitting_meV": 0, "conduction_spin_splitting_coefficient_α_eV_Å": 0}, "ground_state": {"method": "r²SCAN", "program": "dft", "energy_above_hull_meV_per_atom": 24, "magnetic_order": "none"}, "notes_on_the_results": {"notes": ["Without the coupling, neither edge is a threefold level that lies clear of the other bands, so no split-off energy is given."]}, "run_times": {"this_property": ["r²SCAN+SOC single point with band energies (12 atoms, 81 k-points, with a search for the band edges over many further k-points): 22 s on 16 vCPUs (Intel Xeon)."]}}